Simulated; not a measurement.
{"formula": "NbS2", "space_group": "R3m", "property": "relaxed structure and formation energy", "method": {"name": "r²SCAN+rVV10", "program": "dft", "known_error": "On layered crystals in our tests, it missed measured formation enthalpies by 0.08 eV per atom and volumes by 1.9% on average. Its competing phases and elements may have used any of our builds. Put on one zero, their energies agreed within 0.13 meV per atom in nine of ten, but about one magnetic run in fifty ended in another state."}, "notes": ["A learned potential took the relaxation's first steps, and DFT finished it. No distortion of lower symmetry was looked for, except any that an order of spins or orbitals brings, so the crystal may be unstable against one.", "The hull is built from a list of measured and predicted phases of these elements, in the same method. Most of those were relaxed by a learned potential and then loosely by DFT, which in a few left the potential's cell as it was.", "In our tests the cohesive energies of 22 transition metals missed by 0.4 eV per atom on average, and a compound carries its elements' errors in proportion.", "A label such as S1 counts that element's sites, in the structure's order.", "The formation energy is relative to bcc Nb and orthorhombic S₈.", "Its gap is called direct or indirect in the zone of the magnetic cell, which is 4 times as large as the crystal's primitive cell and folds its bands.", "r²SCAN+rVV10 can choose the wrong magnetic order, or give one to a crystal that really has none."], "caution": "Some of these results are doubtful; see the notes after them.", "values": {"formation_energy_eV_per_atom": -1.224, "energy_above_hull_meV_per_atom": 0, "cohesive_energy_eV_per_atom": 5.53, "band_gap_eV": 0.12, "gap_is_direct": false, "least_direct_gap_eV": 0.29, "density_g_per_cm3": 4.4, "volume_Å3_per_atom": 19.74, "magnetic_order": "antiferromagnetic", "kind_of_order_is_decided_in_this_method": true, "net_moment_μB_per_formula_unit": 0.0, "dimensions_of_bonding": 2, "is_polar": true, "nearest_neighbours_Å": {"Nb–S": 2.48}, "neighbours": {"Nb": "6 S at 2.48 Å and 6 Nb at 3.34 Å [NbS₆ trigonal prism]", "S1": "3 Nb at 2.48 Å", "S2": "3 Nb at 2.48 Å"}, "lowest_mixture_of_other_formulas": [{"formula": "Nb25S48", "space_group": "Cm", "share_of_atoms": 0.901, "formation_energy_eV_per_atom": -1.252, "structure_is_from": "the Materials Project"}, {"formula": "NbS3", "space_group": "P2_1/m", "share_of_atoms": 0.099, "formation_energy_eV_per_atom": -0.973, "structure_is_from": "the Materials Project"}], "energy_above_that_mixture_meV_per_atom": 0}, "measured": ["Measured on NbS2 (P63/mmc): band gap 0 eV (a metal, no gap).", "Measured on NbS2 (phase not stated): cohesive energy 5.68 eV per atom.", "Measured: density 4.4 g/cm³ (rhombohedral, 298 K).", "Measured on NbS2 (phase not stated): formation enthalpy -356 kJ/mol (298.15 K)."], "structure": {"cell": {"a": 3.34, "c": 18.385}, "sites": [["Nb", "3a", 0, 0, 0], ["S", "3a", 0, 0, 0.2487], ["S", "3a", 0, 0, 0.4183]], "relaxed_in": "r²SCAN+rVV10", "before_relaxation": {"source": "a calculated one from the Alexandria database", "space_group": "Fmm2", "cell": {"a": 3.355, "b": 13.48, "c": 5.803}, "sites": [["Nb", "4a", 0, 0, 0], ["S", "8c", 0, 0.1165, 0.3337]]}}, "notes_on_the_results": {"notes": ["The crystal's relaxation began in space group Fmm2 with 3 atoms in the primitive cell, and didn't keep that symmetry, though it ended within 0.03 Å of some that it had lacked.", "Through its 6 S, Nb shares edges with 6 Nb.", "The strongest bonds, judged by their lengths, form layers, and the shortest contact between those is S–S at 3.57 Å.", "Another structure of this formula, one from the Materials Project in space group P6_3/mmc, lies 1 meV per atom below the crystal, which counts as a tie, and its volume is about 2% smaller.", "Calculated moments can open a gap as narrow as this crystal's in one that is really a metal, as r²SCAN's do in TaSe₂, though a real gap may also be wider."]}, "run_times": {"relaxation_and_ground_state": ["The learned potential PET-MAD, first guess at the structure, which DFT may not use (3 atoms): 11 s on 4 vCPUs (Intel Xeon).", "r²SCAN+rVV10 single point, 13 runs: from 7 s (3 atoms, 147 k-points, spin-polarised) to 16 s (3 atoms, 960 k-points, spin-polarised, light settings) on 4 vCPUs (AMD EPYC), summing to 2.8 min.", "r²SCAN+rVV10 single point, 9 runs (spin-polarised, light settings): from 8 s to 18 s (both of those: 12 atoms, 192 k-points) on 16 vCPUs (AMD EPYC), summing to 1.8 min.", "r²SCAN+rVV10 relaxation, 8 runs (spin-polarised): from 12 s (12 atoms, 80 k-points, 2 steps) to 1.8 min (12 atoms, 960 k-points, 2 steps) on 16 vCPUs (AMD EPYC), summing to 4.7 min.", "r²SCAN+rVV10 single point with band energies, 2 runs (12 atoms, 960 k-points, spin-polarised): 93 s (bands at 22 k-points) and 1.8 min (bands at 261 k-points) on 16 vCPUs (AMD EPYC).", "Together these used 2.8 vCPU-hours."]}}